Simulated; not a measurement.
{"formula": "TaTe2", "space_group": "C2/m", "property": "phonon-limited electrical resistivity", "method": {"name": "An attempt at harmonic phonons and their coupling to the electrons by linear response in PBEsol, with spin–orbit coupling, and then at the Boltzmann equation, whose result our own script scales to the converged plasma energy", "program": "dft"}, "notes": ["The second relaxation and the linear response have no dispersion forces.", "The second relaxation has no spin–orbit coupling.", "It's in PBEsol since we don't run r²SCAN's linear response with spin–orbit coupling."], "caution": "Some of these results are doubtful; see the notes after them.", "structure": {"cell": {"a": 14.876, "b": 3.662, "c": 9.475, "beta": 111.43}, "sites": [["Ta", "2a", 0, 0, 0], ["Ta", "4i", 0.3611, 0, 0.71], ["Te", "4i", 0.0058, 0, 0.3064], ["Te", "4i", 0.295, 0, 0.3804], ["Te", "4i", 0.3525, 0, 0.986]], "relaxed_in": "r²SCAN+rVV10", "starting_structure": "a measured one from the Crystallography Open Database"}, "values": {"resistivity_300K_microohm_cm": null}, "ground_state": {"method": "r²SCAN+rVV10", "program": "dft", "energy_above_hull_meV_per_atom": 0, "magnetic_order": "none"}, "notes_on_the_results": {"notes": ["No value is given. Its softest phonons depend too much on how they are interpolated, as they do in a crystal that is nearly unstable, or on a mesh that is too coarse. There were 2 runs, in which the phonons' mesh, the k-points and the Fermi surface's mesh stood for supercells of the following widths. At 12, 35 and 93 Å, the softest phonons depended much on their interpolation, and λ was 0.52. At 13, 39 and 105 Å, the softest phonons depended much on their interpolation, and λ was 0.53. No larger mesh was tried, by our limits on a calculation's memory and time.", "The run's numbers follow all the same. They may be far off.", "The DFT code relaxed the crystal again in PBEsol, where its volume is 4.3% smaller. Linear response gave its harmonic phonons and their coupling to the electrons, with spin–orbit coupling, on a mesh that stands for a supercell 13 Å wide. The electrons' smearing of 0.4 eV, with which the phonons were calculated, can hide a weak charge-density wave. For the sums over the Fermi surface, the phonons and their coupling were interpolated onto a much denser mesh.", "By the Boltzmann equation, phonons give a perfect crystal 129 μΩ cm at 300 K, as the inverse of its mean conductivity. Its principal values are 59.2 along b, 236 at 2° to c and 469 at 19° to a.", "Carriers, in PBEsol: a plasma energy of 2.12 eV, 0.31 states per eV per atom at the Fermi level, and a root mean square speed of 0.37 × 10⁶ m/s. The plasma energy is a root mean square over directions. Its principal values are 1.13 at 22° to a, 1.44 along c and 3.18 along b. The density of states is averaged over much less than 0.1 eV, and a mean over that range differs from it.", "Scattering: λ = 0.53, and λ_tr = 0.61 with each collision counted by how much it turns the current. Half of λ_tr comes from phonons under 3.9 meV. Phonons this soft may be real, or too soft. In our test, r²SCAN gave Cd such phonons, and two to three times its measured resistivity. The lifetime, by Drude's formula, is 8.48 fs.", "In μΩ cm, the resistivity is 1207 λ_tr over the square of the plasma energy in eV, times 0.99 for how fully 300 K excites the phonons, and times 0.79 for the rest: the current favours the states that scatter least, and the bands change within kT of the Fermi level. With only the temperature and the phonons' excitation changed, as in Ziman's formula, it rises by 0.340% per K at 300 K, and falls to 29.6 μΩ cm at 77 K, where that formula errs high. Half of the resistivity at 77 K comes from phonons under 3.5 meV.", "The mean free path, weighted by the current, is 4.07 nm. A square wire 8 nm wide along b, the best of three directions at right angles, would have 76.7 μΩ cm, if its walls scatter every electron diffusely. Wires in other directions may differ: in our two tests on cubic metals, they gave up to 7% more in NiAl, and about twice as much in ReO₃.", "By Drude's formula, the resistivity is scaled from the plasma energy on the Fermi surface's mesh to the converged one. The mean free path isn't scaled, and its change with the mesh isn't given. With an eighth of the points on the mesh for the Fermi surface, the resistivity comes out 4% lower, and changes by up to 4% along single directions, and the wire's differs by 5%. The density of states on the mesh for the Fermi surface is 3% below the converged one, so λ is probably about as much too low. The figure that is given for the states at the Fermi level is the converged one, and not the mesh's. These numbers are from the run at 13, 39 and 105 Å. At q = (0.5, 0.5, 0), q = (0.5, 0.5, −0.5) and q = (1, 0, 0) in the reciprocal axes of the cell that is given, where a distortion would double the primitive cell, the phonons are merely interpolated, so an instability there could be missed. Correcting the interpolated phonons on a finer mesh of k-points moves λ by an estimated 30%, so it is rougher than usual."], "on_the_method": {"known_error": "In our tests on 16 heavy metals it gave 0.6 to 1.3 times the measured resistivities, and typically 0.85 times. Those runs had passed the checks that this one failed."}}, "run_times": {"this_property": ["PBEsol single point (9 atoms, 60 k-points): 9 s on 4 vCPUs (AMD EPYC).", "PBEsol relaxation, 2 runs (9 atoms): 15 s (180 k-points, 8 steps) and 17 s (432 k-points, 4 steps) on 16 vCPUs.", "PBEsol+SOC DFPT electron–phonon coupling with its ground state, Boltzmann resistivity and Eliashberg equations, 2 runs (9 atoms, 270 k-points, 10-point q-mesh, 5,120-point fine k- and q-mesh): 4.1 to 6.9 h each on 60 vCPUs (Intel Xeon).", "Together these used 662 vCPU-hours."]}}